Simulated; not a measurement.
{"formula": "SrRhAgAs", "space_group": "P4/nmm", "property": "optical response and colour of a metal", "method": {"name": "r²SCAN", "program": "dft", "known_error": "In our tests on 21 metals, its reflectance near 633 nm missed the measured one by 4 percentage points in the median, but by 19 to 28 in copper, TiN and AuAl₂, and in an earlier test by 38 in VN."}, "notes": ["The spectrum is that of independent particles, without local fields or spin–orbit coupling. The free electrons' damping isn't calculated, but taken as 0.1 eV. The transitions between bands are smeared by 0.1 eV, and their lifetimes, which would smooth peaks and dips, are left out.", "A reflectance is a flat surface's at normal incidence, and the colour is that of its mirror reflection in daylight. They and ε are means over polarisations. The film is free-standing and has that mean ε, and the sunlight is AM1.5G. The sphere is far smaller than the wavelength, and a value for a range is a mean over photon energy. The dip is the lowest clear local minimum from 390 to 750 nm, and its place is only rough.", "r²SCAN puts the filled d bands of Ag too high, so any transitions from them begin too low, in a true metal by some tenths of an eV.", "The lowest plasmon is taken as the first energy at which ε₁ rises through zero with an ε₂ under 2, or under 5 if that zero is sharp. The strongest peak of energy loss can lie far higher. Over 8 eV ε₁ often grazes zero, so the plasmon can be many eV wide, and another zero could have counted. Its energy hasn't been tested against measurement."], "structure": {"origin_choice": 2, "cell": {"a": 3.999, "c": 11.222}, "sites": [["Sr", "2c", 0.25, 0.25, 0.2565], ["Rh", "2a", 0.75, 0.25, 0], ["Ag", "2b", 0.75, 0.25, 0.5], ["As", "2c", 0.25, 0.25, 0.872]], "relaxed_in": "r²SCAN", "starting_structure": "a calculated one from the Alexandria database"}, "values": {"unscreened_plasma_energy_of_free_electrons_eV": 4.06, "least_unscreened_plasma_energy_over_polarisations_eV": 2.38, "polarisation_of_plasmon_and_onset": "across c", "lowest_plasmon_eV": 11.55, "interband_onset_eV": null, "reflectance_percent": {"450 nm": 40, "550 nm": 47, "633 nm": 49, "650 nm": 51}, "permittivity_at_633_nm": {"ε1": -3.3, "ε2": 9.5}, "dip_in_reflectance": {"wavelength_nm": 390, "reflectance_percent": 34}, "interband_ε2": {"0.5 eV": 46, "0.75 eV": 40, "1 eV": 33, "1.25 eV": 23, "1.5 eV": 15, "2 eV": 9.3, "3 eV": 6.9, "5 eV": 4.6}, "plasmonic_quality_−ε1/ε2_at_633_nm": 0.34, "colour_CIELAB": {"L*": 74, "a*": -2, "b*": 7, "C*": 7}, "sunlight_absorbed_by_an_opaque_piece_percent": 43, "daylight_through_a_10_nm_film_percent": 41, "width_of_hyperbolic_range_eV": 0.0, "absorption_of_a_small_sphere_in_water_um2_per_um3": {"400 to 700 nm": 27, "700 to 1350 nm": 7.4}, "mean_interband_ε2_from_800_to_2500_nm": 31}, "ground_state": {"method": "r²SCAN", "program": "dft", "energy_above_hull_meV_per_atom": 109, "magnetic_order": "none"}, "notes_on_the_results": {"notes": ["The free electrons' plasma energy is 4.06 eV (4.7 across c and 2.4 along c). The plasmon is given for light polarised across c, where the crystal conducts best. That polarisation's ε₁ first rises through zero at 5.13 eV, but with an ε₂ of 3.0 that is too damped to count as a plasmon. With such a loss a zero counts only if its width is under a fifth of its energy, and this one's width is 1.87 eV. The lowest zero that is sharp, or has little loss, is the plasmon at 11.55 eV.", "Up to 8 eV, the mean ε₂ of the transitions between bands has local peaks of 47 at 0.5 eV and 5.8 at 5.4 eV. For light polarised across c, the ε₂ of the transitions between bands is already over 1 at 0.3 eV, the lowest energy that is looked at, so no onset is given. A clear window, in which it stays under 1 just above the plasmon, is looked for only where the plasmon lies under 5 eV.", "At 633 nm, by axis, ε is −4.4 + 11i across c and −0.97 + 6.5i along c. Depending on the polarisation, it reflects 54% across c and 39% along c, a contrast of 15 points.", "Between 0.5 and 5 eV, a small sphere of it in water absorbs with its most prominent peak at 4.00 eV, where its cross-section for each volume is 84 μm² per μm³ and ε is −3.1 + 3.7i for the polarisation that absorbs most. The sphere's plasmon needs ε₁ near −3.5 and a small ε₂.", "From 2.04 eV to 5.12 eV, ε₁ is negative for one polarisation and positive for another, and that is the widest of several such stretches. But to count as hyperbolic it has to be larger in size than ε₂ in both, and no such range is 0.05 eV wide. Within that stretch it comes nearest at 3.92 eV, where ε is −4.2 + 4.3i across c and 4.5 + 4.2i along c."]}, "run_times": {"this_property": ["r²SCAN single point with independent-particle optics (8 atoms, 324 k-points, 162-point k-mesh for the optics, 133 bands, k·p interpolation between the k-points): 97 s on 4 vCPUs (AMD EPYC)."]}}